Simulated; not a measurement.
{"formula": "ZnCrPuO6", "space_group": "P-31c", "property": "band gap", "method": {"name": "HSE06, without phonons or spin–orbit coupling", "program": "dft", "known_error": "We have no test on such magnets, and in our tests on four magnetic dioxides of actinides HSE06 missed the measured gap by 0.3 eV on average."}, "notes": ["The least direct gap is taken within one spin.", "HSE06's band edges were sought on its k-mesh, at points where the ground state's bands lie at or near their edges, and where its own levels pointed to a narrower gap. So a place that symmetry doesn't fix is usually taken from those bands, and is only rough.", "HSE06 can hold up moments and open a false gap in a compound that is really a metal, as many with one d electron or a mixed valence are.", "Spin–orbit coupling, which is left out, splits a partly filled f shell, and may change this gap markedly.", "Coordinates of k are in the reciprocal axes of the conventional cell.", "The remaining notes are on the crystal's structure and ground state.", "A partly filled 5f shell has several states in r²SCAN, and a calculation can end in one that is up to 0.1 eV per atom above the lowest, with another gap and another ranking of the magnetic orders.", "r²SCAN puts the filled 5f levels of plutonium too high and the empty ones too low, so the real gap may be much wider than r²SCAN's, as it was by 1.5 to 2 eV in our tests of three dioxides.", "r²SCAN can choose the wrong magnetic order, or give one to a crystal that really has none."], "caution": "The crystal's structure or ground state is in some doubt; see the notes after the results.", "structure": {"cell": {"a": 5.138, "c": 8.925}, "sites": [["Zn", "2b", 0, 0, 0], ["Cr", "2c", "1/3", "2/3", 0.25], ["Pu", "2d", "2/3", "1/3", 0.25], ["O", "12i", 0.0118, 0.3506, 0.1323]], "relaxed_in": "r²SCAN", "starting_structure": "a calculated one from the Alexandria database"}, "values": {"band_gap_eV": 1.72, "gap_type": "indirect, but nearly direct", "valence_top_at": "near k = (0.67, −0.33, 0.24)", "conduction_bottom_at": "Γ", "least_direct_gap_eV": 1.75, "least_direct_gap_at": "near k = (0.67, −0.33, 0.24)", "band_gap_with_spin_orbit_eV": null}, "ground_state": {"method": "r²SCAN", "program": "dft", "energy_above_hull_meV_per_atom": 224, "band_gap_eV": 0.49, "band_gap_with_spin_orbit_eV": 0.39, "magnetic_order": "ferromagnetic"}, "notes_on_the_results": {"notes": ["Both edges belong to the majority spin.", "HSE06 with spin–orbit coupling isn't set up here for magnets. The change that the coupling makes in r²SCAN would leave a gap of 1.63 eV, but what it does to this partly filled shell there needn't hold in HSE06.", "The remaining notes are on the crystal's structure and ground state.", "The ground state's moments on plutonium are the spins alone, without the orbital moments that spin–orbit coupling brings. The real moments on plutonium, and their order, may be quite different, or they may vanish."]}, "run_times": {"this_property": ["HSE06 single point with band energies, 2 runs (18 atoms, 48 k-points, bands at 5 k-points, spin-polarised): 3.8 to 5.8 min each on 16 vCPUs (Intel Xeon).", "PBEsol+U single point, 2 runs (18 atoms, 18 k-points, spin-polarised): 21 s each on 4 vCPUs (Intel Xeon).", "PBEsol+U search for the lowest filling of the orbitals (18 atoms, 18 k-points, spin-polarised, light settings): 6.2 min on 4 vCPUs (Intel Xeon).", "Together these used 3.0 vCPU-hours."]}}